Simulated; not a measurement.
{"formula": "Ti4ZnGa11", "space_group": "P4mm", "property": "Bader charges", "method": {"name": "r²SCAN, with Bader's analysis of the density", "program": "our DFT code", "known_error": "In our tests on over 100 crystals, our DFT code's and VASP's mean charges of an element differed by 0.01 e in the median, and by about 0.3 e at most, in perchlorates, where our DFT code's match a calculation with all the electrons."}, "notes": ["Sites are numbered by element in the order of the structure's list, and are given only where an element's atoms differ by 0.05 e or more.", "A Bader charge is not an oxidation state: in a salt it's usually smaller, and in an alloy it also counts how the atoms share the space.", "Our own script averages the atoms' charges, and gives any maximum of the density on a bond between two like atoms of a non-metal or metalloid to those atoms.", "Electrons between the atoms, as in an electride, count as an atom's unless the density has a maximum there."], "values": {"mean_charges_e": {"Ti": 1.19, "Zn": -0.28, "Ga": -0.41}, "charges_of_unlike_sites_e": {"Ga1": -0.46, "Ga2": -0.43, "Ga3": -0.44, "Ga4": -0.45, "Ga5": -0.34, "Ga6": -0.46, "Ga7": -0.31}, "mean_basin_volumes_Å3": {"Ti": 11.1, "Zn": 14.7, "Ga": 16.9}}, "structure": {"cell": {"a": 3.834, "c": 16.656}, "sites": [["Ti", "1a", 0, 0, 0], ["Ti", "1a", 0, 0, 0.2365], ["Ti", "1b", 0.5, 0.5, 0.5007], ["Ti", "1b", 0.5, 0.5, 0.7344], ["Zn", "1a", 0, 0, 0.495], ["Ga", "1a", 0, 0, 0.7387], ["Ga", "1b", 0.5, 0.5, 0.2475], ["Ga", "1b", 0.5, 0.5, 0.9956], ["Ga", "2c", 0.5, 0, 0.1193], ["Ga", "2c", 0.5, 0, 0.3738], ["Ga", "2c", 0.5, 0, 0.6145], ["Ga", "2c", 0.5, 0, 0.867]], "relaxed_in": "r²SCAN", "starting_structure": "a calculated one, made by putting other elements into a structure from the Materials Project or the Crystallography Open Database and relaxing it with the learned potential PET-OMat"}, "ground_state": {"method": "r²SCAN", "program": "our DFT code", "energy_above_hull_meV_per_atom": 16, "magnetic_order": "none"}, "run_times": {"this_property": ["Our DFT code, r²SCAN single point with Bader charges (16 atoms, 507 k-points): 22 s on 16 vCPUs (AMD EPYC)."]}}